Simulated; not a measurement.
{"formula": "C9H7AgN2", "space_group": "P2_1", "property": "relaxed structure and formation energy", "method": {"name": "r²SCAN+rVV10", "program": "dft", "known_error": "On molecular and organic crystals with hydrogen in our tests, none with a Hubbard U, it put 14 formation energies 0.1 eV per atom below their measured enthalpies, and made volumes 5% too small, on average. Its competing phases and elements may have used any of our builds. Put on one zero, their energies agreed within 0.13 meV per atom in nine of ten, but about one magnetic run in fifty ended in another state."}, "notes": ["The hull is built from a list of measured and predicted phases of these elements, in the same method. Most of those were relaxed by a learned potential and then loosely by DFT, which in a few left the potential's cell as it was.", "In our tests the cohesive energies of 22 transition metals missed by 0.4 eV per atom on average, and a compound carries its elements' errors in proportion.", "The formation energy leaves out zero-point energy, which matters with so much hydrogen.", "An organic compound can lie far above the hull and still keep, since its bonds change only over high barriers.", "The groups are judged by their atoms' distances, and leave out bonds to metals.", "A label such as Ag1 counts that element's sites, in the structure's order.", "The formation energy is relative to fcc Ag, graphite, N₂ molecules and H₂ molecules.", "Our list of phases has no other structure of this formula, so none was compared.", "The gap in r²SCAN+rVV10 is typically 20 to 30% too narrow, by our tests."], "values": {"formation_energy_eV_per_atom": 0.044, "energy_above_hull_meV_per_atom": 214, "cohesive_energy_eV_per_atom": 5.14, "band_gap_eV": 3.08, "gap_is_direct": true, "least_direct_gap_eV": 3.08, "density_g_per_cm3": 2.12, "volume_Å3_per_atom": 10.34, "magnetic_order": "none", "covalent_groups_of_non_metals_per_formula_unit": {"C9H7N2": 1}, "dimensions_of_bonding": 1, "is_polar": true, "nearest_neighbours_Å": {"C–H": 1.08, "C–N": 1.35, "C–C": 1.37, "Ag–N": 2.08}, "neighbours": {"Ag1 and Ag2": "2 N at 2.08 to 2.09 Å (172 to 175° apart)", "C1 and C2": "2 N at 1.35 Å and 1 C at 1.46 Å", "C3 and C6": "3 C at 1.40 to 1.46 Å", "C4, C5, C9 and C10": "1 H at 1.08 Å, 1 N at 1.37 Å and 1 C at 1.37 Å (N–C–C 108 to 109°)", "C7, C8, C11, C12, C13, C14, C15, C16, C17 and C18": "1 H at 1.08 to 1.09 Å and 2 C at 1.39 to 1.40 Å (C–C–C 119 to 121°)", "N1, N2, N3 and N4": "2 C at 1.35 to 1.37 Å (106° apart) and 1 Ag at 2.08 to 2.09 Å", "H1, H2, H3, H4, H5, H6, H7, H8, H9, H10, H11, H12, H13 and H14": "1 C at 1.08 to 1.09 Å"}, "lowest_mixture_of_other_formulas": [{"formula": "C", "share_of_atoms": 0.461}, {"formula": "NH3", "space_group": "P2_13", "share_of_atoms": 0.421, "formation_energy_eV_per_atom": -0.365, "structure_is_from": "the Materials Project"}, {"formula": "CH4", "space_group": "I-43m", "share_of_atoms": 0.066, "formation_energy_eV_per_atom": -0.258, "structure_is_from": "the Materials Project"}, {"formula": "Ag", "share_of_atoms": 0.053}], "energy_above_that_mixture_meV_per_atom": 214}, "structure": {"cell": {"a": 9.782, "b": 6.649, "c": 12.36, "beta": 102.23}, "sites": [["Ag", "2a", 0.0096, -0.0092, 0.3781], ["Ag", "2a", 0.0511, 0.0185, 0.8836], ["C", "2a", 0.013, 0.0152, 0.1258], ["C", "2a", 0.0429, 0.0083, 0.6285], ["C", "2a", 0.1378, 0.543, 0.9105], ["C", "2a", 0.1615, 0.4717, 0.3329], ["C", "2a", 0.1748, 0.4457, 0.445], ["C", "2a", 0.1925, 0.0442, 0.6396], ["C", "2a", 0.2141, 0.6477, 0.8444], ["C", "2a", 0.2097, 0.4721, 0.0135], ["C", "2a", 0.2205, 0.9902, 0.2301], ["C", "2a", 0.2327, 0.9841, 0.1214], ["C", "2a", 0.2621, 0.1852, 0.7159], ["C", "2a", 0.2685, 0.942, 0.5725], ["C", "2a", 0.3563, 0.6834, 0.8811], ["C", "2a", 0.3511, 0.5107, 0.0507], ["C", "2a", 0.4024, 0.2287, 0.7219], ["C", "2a", 0.409, 0.9852, 0.5789], ["C", "2a", 0.4255, 0.6172, 0.9852], ["C", "2a", 0.476, 0.1305, 0.6526], ["N", "2a", 0.0244, 0.5118, 0.2871], ["N", "2a", 0.0454, 0.4695, 0.4689], ["N", "2a", 0.082, 0.01, 0.2323], ["N", "2a", 0.1019, 0.0004, 0.056], ["H", "2a", 0.1612, 0.7026, 0.7637], ["H", "2a", 0.155, 0.3825, 0.0642], ["H", "2a", 0.2049, 0.2647, 0.7689], ["H", "2a", 0.2177, 0.8254, 0.5166], ["H", "2a", 0.2384, 0.4582, 0.2825], ["H", "2a", 0.2657, 0.4117, 0.5086], ["H", "2a", 0.3, 0.9835, 0.3053], ["H", "2a", 0.3243, 0.9696, 0.0865], ["H", "2a", 0.4117, 0.7657, 0.8279], ["H", "2a", 0.4036, 0.4568, 0.1315], ["H", "2a", 0.4538, 0.3408, 0.7803], ["H", "2a", 0.4148, 0.6656, 0.343], ["H", "2a", 0.4667, 0.904, 0.5267], ["H", "2a", 0.4642, 0.1489, -0.0152]], "relaxed_in": "r²SCAN+rVV10", "before_relaxation": {"source": "a measured one from the Crystallography Open Database", "space_group": "P2_1", "cell": {"a": 10.091, "b": 6.999, "c": 12.47, "beta": 101.59}, "sites": [["Ag", "2a", 0.0135, 0, 0.3772], ["Ag", "2a", 0.0416, 0.0205, 0.8809], ["C", "2a", 0.0099, 0.0141, 0.1249], ["C", "2a", 0.0415, 0.013, 0.6275], ["C", "2a", 0.1377, 0.546, 0.9079], ["C", "2a", 0.1572, 0.48, 0.337], ["C", "2a", 0.1675, 0.4579, 0.4469], ["C", "2a", 0.1888, 0.0499, 0.6416], ["C", "2a", 0.2088, 0.653, 0.8445], ["C", "2a", 0.211, 0.467, 0.0049], ["C", "2a", 0.2115, 0.9833, 0.2218], ["C", "2a", 0.22, 0.9779, 0.1145], ["C", "2a", 0.2549, 0.1837, 0.7164], ["C", "2a", 0.2641, 0.9493, 0.5782], ["C", "2a", 0.3463, 0.6835, 0.8765], ["C", "2a", 0.3472, 0.5016, 0.0384], ["C", "2a", 0.3931, 0.2206, 0.7269], ["C", "2a", 0.4013, 0.985, 0.5883], ["C", "2a", 0.4154, 0.61, 0.9735], ["C", "2a", 0.4629, 0.1202, 0.6606], ["N", "2a", 0.0263, 0.5168, 0.2895], ["N", "2a", 0.0402, 0.4832, 0.4696], ["N", "2a", 0.0799, 0.0127, 0.2284], ["N", "2a", 0.0931, 0.0017, 0.0521], ["H", "2a", 0.1628, 0.7053, 0.779], ["H", "2a", 0.1669, 0.39, 0.0475], ["H", "2a", 0.206, 0.2498, 0.7603], ["H", "2a", 0.2222, 0.8576, 0.5288], ["H", "2a", 0.2285, 0.4714, 0.3002], ["H", "2a", 0.2462, 0.4307, 0.4976], ["H", "2a", 0.2835, 0.9694, 0.2809], ["H", "2a", 0.2989, 0.9607, 0.0879], ["H", "2a", 0.392, 0.7541, 0.8322], ["H", "2a", 0.3938, 0.4523, 0.1046], ["H", "2a", 0.4367, 0.3101, 0.7769], ["H", "2a", 0.4456, 0.6452, 0.3347], ["H", "2a", 0.4513, 0.9172, 0.546], ["H", "2a", 0.4924, 0.1326, 0.0041]]}}, "measured": ["Measured at an unlisted temperature: a = 10.091 Å, b = 6.999 Å, c = 12.470 Å and β = 101.59° (Gao et al., Acta Crystallographica E, 2007; COD 2216386). The relaxed volume is 8.9% smaller. In the measured cell, the relaxed fractional coordinates put every atom but H within 0.20 Å of its measured place, and every H within 0.38 Å. A measured place of H is often rough, above all where it was found with X-rays, which hardly see H and put it too near the atom that it is bonded to."], "notes_on_the_results": {"notes": ["DFT reaches this structure both by itself and after a learned potential has taken the relaxation's first steps. No distortion of lower symmetry was looked for, except any that an order of spins or orbitals brings, so the crystal may be unstable against one.", "Its volume ends 9% smaller than in the measured structure from which it began. The calculation leaves out thermal and zero-point expansion.", "The strongest bonds, judged by their lengths, form chains, and the shortest contact between those is H–H at 2.18 Å. Between atoms other than H it is Ag–C at 3.03 Å.", "No moments survive from a start with parallel spins.", "The band gap is direct, at the zone-boundary point k = (0.5, 0, 0). The valence bands are as high at a point near k = (0.33, 0, 0.33), to within 0.01 eV. Here k is in the reciprocal axes of the conventional cell."]}, "run_times": {"relaxation_and_ground_state": ["The learned potential PET-MAD, first guess at the structure, which DFT may not use (76 atoms): 70 s on 4 vCPUs (AMD EPYC).", "r²SCAN+rVV10 single point, 2 runs (76 atoms, 12 k-points, spin-polarised): 26 to 38 s each on 16 vCPUs.", "r²SCAN+rVV10 relaxation, 5 runs (76 atoms): from 17 s (18 k-points, 2 steps) to 40 s (12 k-points, 11 steps) on 16 vCPUs (AMD EPYC), summing to 2.3 min.", "r²SCAN+rVV10 single point with band energies, 3 runs (76 atoms, 18 k-points): from 20 s (bands at 10 k-points) to 46 s (bands at 38 k-points) on 16 vCPUs (AMD EPYC), summing to 99 s.", "Together these used 85 vCPU-minutes."]}}